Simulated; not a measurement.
{"formula": "LiCdPuO5", "space_group": "C2/c", "property": "band gap", "method": {"name": "HSE06, without phonons or spin–orbit coupling", "program": "dft", "known_error": "We have no test on such magnets, and in our tests on four magnetic dioxides of actinides HSE06 missed the measured gap by 0.3 eV on average."}, "notes": ["Whether the gap is direct is judged in the zone of the magnetic cell, which is twice as large as the crystal's primitive cell and folds its bands.", "Spin–orbit coupling, which is left out, splits a partly filled f shell, and may change this gap markedly.", "The remaining notes are on the crystal's structure and ground state.", "A partly filled 5f shell has several states in r²SCAN, and a calculation can end in one that is up to 0.1 eV per atom above the lowest, with another gap and another ranking of the magnetic orders.", "r²SCAN puts the filled 5f levels of plutonium too high and the empty ones too low, so the real gap may be much wider than r²SCAN's, as it was by 1.5 to 2 eV in our tests of three dioxides.", "r²SCAN can choose the wrong magnetic order, or give one to a crystal that really has none."], "caution": "The crystal's structure or ground state is in some doubt; see the notes after the results.", "structure": {"cell": {"a": 6.472, "b": 9.814, "c": 7.659, "beta": 112.05}, "sites": [["Li", "4e", 0, 0.0431, 0.25], ["Cd", "4e", 0, 0.4416, 0.25], ["Pu", "4c", 0.25, 0.25, 0], ["O", "4e", 0, 0.6699, 0.25], ["O", "8f", 0.0321, 0.1792, 0.0713], ["O", "8f", 0.2376, 0.4321, 0.1256]], "relaxed_in": "r²SCAN", "starting_structure": "a calculated one from the Alexandria database"}, "values": {"band_gap_eV": 2.81, "gap_type": "direct", "least_direct_gap_eV": 2.81, "band_gap_with_spin_orbit_eV": null}, "ground_state": {"method": "r²SCAN", "program": "dft", "energy_above_hull_meV_per_atom": 68, "band_gap_eV": 1.54, "band_gap_with_spin_orbit_eV": 1.25, "magnetic_order": "antiferromagnetic"}, "notes_on_the_results": {"notes": ["HSE06 with spin–orbit coupling isn't set up here for magnets. The change that the coupling makes in r²SCAN would leave a gap of 2.53 eV, but what it does to this partly filled shell there needn't hold in HSE06.", "The remaining notes are on the crystal's structure and ground state.", "The ground state's moments on plutonium are the spins alone, without the orbital moments that spin–orbit coupling brings. The real moments on plutonium, and their order, may be quite different, or they may vanish.", "The ground state's band edges weren't searched for again with spin–orbit coupling, so its gap with that may be too wide."]}, "run_times": {"this_property": ["HSE06 single point with band energies (32 atoms, 24 k-points, bands at 5 k-points, spin-polarised): 25 min on 16 vCPUs (Intel Xeon).", "HSE06 single point with band energies (32 atoms, 24 k-points, bands at 5 k-points, spin-polarised): 15 min on 32 vCPUs (Intel Xeon).", "PBEsol+U single point, 2 runs (32 atoms, 6 k-points, spin-polarised): 32 to 33 s each on 4 vCPUs (Intel Xeon).", "PBEsol+U search for the lowest filling of the orbitals (32 atoms, 6 k-points, spin-polarised, light settings): 56 s on 4 vCPUs (Intel Xeon).", "Together these used 15 vCPU-hours."]}}